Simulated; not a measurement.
{"formula": "SnWO4", "space_group": "P2_13", "property": "effective masses", "method": {"name": "r²SCAN without spin–orbit coupling or phonons, as the bare bands' conductivity masses, averaged over each edge's carriers at 300 K", "program": "The DFT code and BoltzTraP2 26.3.1"}, "notes": ["The distance to the next band is the least at one k-point, among the states within 0.1 eV of the edge.", "Spin–orbit coupling on its heavy atoms can change the masses markedly.", "Coordinates of k are in the reciprocal axes of the conventional cell.", "The remaining notes are on the crystal's structure and ground state.", "A real form can lie above another if it is made at high pressure or temperature. DFT can also misrank two forms, as r²SCAN puts rutile above anatase, and hcp Co above bcc.", "In a wide-gap oxide of Ti, V, Nb, Ta, Mo or W, the gap in r²SCAN is typically 0 to 15% below the measured edge of absorption, by our tests.", "With spin–orbit coupling a gap in r²SCAN is usually too narrow, so it needn't be nearer the real one than the gap without."], "caution": "Some of these results are doubtful; see the notes after them.", "structure": {"cell": {"a": 7.361}, "sites": [["Sn", "4a", 0.3374, 0.3374, 0.3374], ["W", "4a", 0.6637, 0.6637, 0.6637], ["O", "4a", 0.8017, 0.8017, 0.8017], ["O", "12b", 0.0495, 0.3648, 0.2754]], "relaxed_in": "r²SCAN", "starting_structure": "a calculated one from the Open Quantum Materials Database"}, "values": {"electron_mass_mₑ": 9.0, "electron_density_of_states_mass_mₑ": 21, "effective_density_of_conduction_states_at_300_K_per_cm3": 2.4e+21, "conduction_bottom_at": "near k = (0.33, 0.25, 0)", "distance_to_the_next_conduction_band_eV": 0.0, "hole_mass_mₑ": 4.8, "hole_density_of_states_mass_mₑ": 12, "effective_density_of_valence_states_at_300_K_per_cm3": 1.1e+21, "valence_top_at": "near k = (0.32, 0, 0)", "distance_to_the_next_valence_band_eV": 0.0}, "ground_state": {"method": "r²SCAN", "program": "dft", "energy_above_hull_meV_per_atom": 28, "magnetic_order": "none"}, "notes_on_the_results": {"notes": ["The remaining notes are on the crystal's structure and ground state.", "Another structure of this formula, a measured one (COD 9007595) in space group Pnna, lies 26 meV per atom below the crystal."], "on_the_method": {"known_error": "We have no test on bands as narrow as its electrons' and holes', whose masses depend strongly on the functional, and whose real carriers often hop as small polarons."}}, "run_times": {"this_property": ["r²SCAN single point with band energies, 3 runs (24 atoms, 3×3×3 k-mesh): from 12 s (bands at 2 k-points) to 20 s (bands at 15 k-points) on 4 vCPUs (AMD EPYC), summing to 45 s.", "r²SCAN single point with band energies, 4 runs (24 atoms, 3×3×3 k-mesh): from 25 s (bands at 82 k-points) to 58 s (bands at 320 k-points) on 16 vCPUs (AMD EPYC), summing to 2.9 min.", "BoltzTraP2, band interpolation and Boltzmann transport (24 atoms, 12 bands, 200 irreducible k-points): 7 s on 4 vCPUs (Intel Xeon).", "Together these used 50 vCPU-minutes."]}}